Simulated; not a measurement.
{"formula": "Pd5Cu2Au4", "space_group": "C2/m", "property": "optical response and colour of a metal", "method": {"name": "r²SCAN", "program": "dft", "known_error": "In our tests on 21 metals, its reflectance near 633 nm missed the measured one by 4 percentage points in the median, but by 19 to 28 in copper, TiN and AuAl₂, and in an earlier test by 38 in VN."}, "notes": ["The spectrum is that of independent particles, without local fields or spin–orbit coupling. The free electrons' damping isn't calculated, but taken as 0.1 eV. The transitions between bands are smeared by 0.1 eV, and their lifetimes, which would smooth peaks and dips, are left out.", "A reflectance is a flat surface's at normal incidence, and the colour is that of its mirror reflection in daylight. They and ε are means over polarisations. The film is free-standing and has that mean ε, and the sunlight is AM1.5G. The sphere is far smaller than the wavelength, and a value for a range is a mean over photon energy.", "r²SCAN puts the filled d bands of Au too high, so any transitions from them begin too low, in a true metal by some tenths of an eV.", "The lowest plasmon is taken as the first energy at which ε₁ rises through zero with an ε₂ under 2, or under 5 if that zero is sharp."], "values": {"unscreened_plasma_energy_of_free_electrons_eV": 4.54, "least_unscreened_plasma_energy_over_polarisations_eV": 4.23, "polarisation_of_plasmon_and_onset": "in the direction in which the crystal conducts best", "lowest_plasmon_eV": null, "interband_onset_eV": null, "reflectance_percent": {"450 nm": 54, "550 nm": 60, "633 nm": 64, "650 nm": 65}, "permittivity_at_633_nm": {"ε1": -9.3, "ε2": 17}, "interband_ε2": {"0.5 eV": 90, "0.75 eV": 54, "1 eV": 40, "1.25 eV": 29, "1.5 eV": 23, "2 eV": 16, "3 eV": 10, "5 eV": 5.0}, "plasmonic_quality_−ε1/ε2_at_633_nm": 0.55, "colour_CIELAB": {"L*": 82, "a*": 1, "b*": 6, "C*": 6}, "sunlight_absorbed_by_an_opaque_piece_percent": 33, "daylight_through_a_10_nm_film_percent": 28, "width_of_hyperbolic_range_eV": 0.0, "absorption_of_a_small_sphere_in_water_um2_per_um3": {"400 to 700 nm": 20, "700 to 1350 nm": 4.4}, "mean_interband_ε2_from_800_to_2500_nm": 42}, "structure": {"cell": {"a": 14.285, "b": 3.918, "c": 6.213, "beta": 104.49}, "sites": [["Pd", "2a", 0, 0, 0], ["Pd", "4i", 0.2724, 0, 0.371], ["Pd", "4i", 0.365, 0, 0.8092], ["Cu", "4i", 0.0925, 0, 0.4494], ["Au", "4i", 0.1813, 0, 0.9041], ["Au", "4i", 0.4562, 0, 0.2802]], "relaxed_in": "r²SCAN", "starting_structure": "a calculated one from the Alexandria database"}, "ground_state": {"method": "r²SCAN", "program": "dft", "energy_above_hull_meV_per_atom": 33, "magnetic_order": "none"}, "notes_on_the_results": {"notes": ["The free electrons' plasma energy is 4.54 eV (5.1 at 28° from c, 4.3 along b and 4.2 at 14° from a). The plasmon is given for light polarised in the direction in which the crystal conducts best. That polarisation's ε₁ first rises through zero at 7.12 eV, but with an ε₂ of 3.2 that is too damped to count as a plasmon. With such a loss a zero counts only if its width is under a fifth of its energy, and this one's width is more than that energy. That polarisation has no plasmon up to 24 eV.", "For light polarised in the direction in which the crystal conducts best, the ε₂ of the transitions between bands is already over 1 at 0.3 eV, the lowest energy that is looked at, so no onset is given.", "At 633 nm, depending on the polarisation, the reflectance runs from 62 to 66%, a contrast of 3 points by the unrounded values.", "The absorption of a small sphere of it in water has no strong, clear peak between 0.5 and 5 eV, but rises to 91 μm² per μm³ by 5 eV. The sphere's plasmon needs ε₁ near −3.5 and a small ε₂.", "From 6.42 eV to 7.23 eV, ε₁ is negative for one polarisation and positive for another. But to count as hyperbolic it has to be larger in size than ε₂ in both, and no such range is 0.05 eV wide. Within that stretch it comes nearest at 6.77 eV, where ε is −0.23 + 3.4i at 44° from c and 0.23 + 3.4i at 29° from a."]}, "run_times": {"this_property": ["r²SCAN single point with independent-particle optics (11 atoms, 405 k-points, 180 bands, k·p interpolation between the k-points): 2.2 min on 16 vCPUs (Intel Xeon)."]}}